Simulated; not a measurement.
{"formula": "Gd2SiO5", "space_group": "C2/c", "property": "pair of antisites", "of": {"defect": "Gd and Si on each other's sites", "charge": 0}, "method": {"name": "r²SCAN supercell, relaxed in a fixed cell", "program": "dft", "known_error": "It wasn't checked against measurement; in our tests larger cells changed it by up to 0.52 eV, and may change it by more where the two atoms aren't neighbours or leave their sites."}, "notes": ["Two nearby atoms of unlike elements, from among Gd and Si, were exchanged in an antiferromagnetic supercell of 96 atoms that repeats every 10.6 Å, and all atoms were relaxed in the fixed cell.", "Only the neutral defect was calculated, though in a crystal with a gap a charged one may cost less.", "An element's sites are numbered in the order in which the structure lists them.", "The remaining notes are on the crystal's structure and ground state.", "The gap in r²SCAN is typically 20 to 30% too narrow, by our tests.", "r²SCAN can choose the wrong magnetic order, or give one to a crystal that really has none."], "values": {"energy_to_exchange_two_nearby_atoms_eV": 4.44}, "structure": {"cell": {"a": 14.57, "b": 6.811, "c": 10.578, "beta": 122.15}, "sites": [["Gd", "8f", 0.0369, 0.246, 0.4641], ["Gd", "8f", 0.1422, 0.1253, 0.8338], ["Si", "8f", 0.1806, 0.4102, 0.3089], ["O", "8f", 0.0181, 0.0947, 0.8978], ["O", "8f", 0.0909, 0.4966, 0.6465], ["O", "8f", 0.1186, 0.2138, 0.3174], ["O", "8f", 0.1987, 0.4367, 0.9388], ["O", "8f", 0.2049, 0.1433, 0.6729]], "relaxed_in": "r²SCAN", "starting_structure": "a calculated one from the Open Quantum Materials Database"}, "ground_state": {"method": "r²SCAN", "program": "dft", "energy_above_hull_meV_per_atom": 0, "magnetic_order": "antiferromagnetic"}, "notes_on_the_results": {"notes": ["The cheapest pair is Gd2–Si (3.62 Å), whose exchange takes 4.44 eV.", "The mean distance to the atoms that were nearest to each site goes from 2.31 to 2.13 Å with Si on Gd2's site (6 O, which end at 1.59 to 3.13 Å) and from 1.63 to 2.16 Å with Gd on Si's site (4 O, which end at 2.09 to 2.27 Å). Those atoms are each site's nearest before the swap, and needn't be so afterwards. The distances that shorten by 0.4 Å or more, to under 3.6 Å, are 4 O–Si from 2.31 to 1.65 Å, 1 Gd–O from 3.05 to 2.64 Å, 1 Gd–O from 3.31 to 2.70 Å, 1 Gd–Si from 3.59 to 3.17 Å, 1 Gd–O from 3.31 to 2.86 Å, 1 Gd–O from 3.55 to 2.93 Å and 12 more, which may include new bonds. In all, 1 Si and 1 O move by 0.7 to 1.3 Å.", "The exchanged atoms' moments: Gd −6.8 μB, against −6.8 on its own site. Each is counted in a sphere whose size follows the atom's shortest bond, so part of a change can come from that. The crystal's gap in r²SCAN is 4.90 eV, and the swap leaves 7.0 empty states in it, about 4.5 eV above the valence band. Further empty levels lie down to about 0.3 eV under the conduction band.", "One Gd lies 6.6 Å away, about as far as the supercell reaches, yet its bond to one O, which is 4.6 Å from the defect, goes from 2.37 to 2.52 Å. So the distortion may be that of the defect and its copies together, and a lone one's may differ. A learned potential (PET-OMat) gave DFT its first guesses. It also pushed the atoms around this pair to look for other minima, and the lowest that it reached in that way led DFT to the form that counts. Also relaxed: Gd2–Si (3.62 Å) from its first guess, 0.37 eV higher; Gd2–Si (3.57 Å), 0.57 eV higher; Gd2–Si (3.25 Å), 0.65 eV higher; Gd1–Si (3.46 Å), 0.96 eV higher. Further pairs were relaxed only with that potential, which can't rule out Gd2–Si (3.72 Å) and Gd1–Si (3.15 Å)."]}, "run_times": {"this_property": ["The learned potential PET-OMat, relaxations of a supercell with an antisite pair (96 atoms, 6 defect positions): 3.2 min on 16 vCPUs (AMD EPYC).", "r²SCAN relaxation in a fixed cell, 7 runs (96 atoms, 4 k-points, spin-polarised): from 73 s (6 steps) to 95 s (7 steps) on 16 vCPUs (AMD EPYC), summing to 9.8 min.", "r²SCAN single point, 8 runs (spin-polarised): from 29 s (32 atoms, 48 k-points) to 2.2 min (96 atoms, 16 k-points) on 16 vCPUs, summing to 7.3 min.", "r²SCAN single point (32 atoms, 12 k-points, spin-polarised): 34 s on 4 vCPUs (AMD EPYC).", "Together these used 5.5 vCPU-hours.", "Its runs, timed or not, include those on the perfect crystal."]}}